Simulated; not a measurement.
{"film": "amorphous Ga–Zn oxide (Ga:Zn = 1:2)", "defect": "one added H", "method": "Plane-wave PAW DFT in VASP 6.6.1, with the potentials In_d, Ga_d_GW, Zn, O and H, at 450 eV, in a periodic amorphous cell of about 72 metal atoms, made self-consistent at the one k-point (¼, ¼, ¼). Each run begins with a rough one in PBEsol, which in a charged cell gives a BRMIX warning, as it starts from neutral atoms. Every run is a single point at a structure that r²SCAN relaxed in our DFT code, in a cell that a learned potential had quenched. A defect's structure is a minimum from a search about one site. It needn't be the lowest there, nor its charge the stable one. The cell has one defect for about 100 O, and a uniform background cancels any charge. Its O are matched to the perfect film's by the least movement, which also names any vacant site, and a distance from the defect is from the nearest of that site and its H. r²SCAN and LAK are meta-GGAs, and HSE06 is a screened hybrid. A shift is a core electron's binding energy, as XPS sees it, less its element's mean in the perfect cell. An initial-state shift has no hole, and is that of the depth of r²SCAN's 1s level, for the metals too. A shift with the hole comes from the cost in total energy of taking an electron from one atom's O 1s, In 3d, Ga 2p or Zn 2p shell and out of the cell, while the valence electrons relax, without spin, and the atoms and the other core electrons are held. That cost less the 1s level's depth is set against its mean over eight O, or two atoms of that metal, drawn at random from the perfect cell, and the difference is added to the initial-state shift. A defect's cell is aligned with the perfect one on the levels of the half of the atoms that lie furthest from the defect. The atoms described are any hydroxyl's O, the nearest metal to any H on metal and, where electrons are trapped, the nearby metal or pair of metals whose spheres gain most s electrons in r²SCAN. Beside an H, those must also match the metals that hold the electrons in our DFT code. If that leaves no O or no metal, the most changed one is added, which is that within 4 Å whose 1s level the defect moves most, up or down. In, Ga and Zn count as bonded to O within 2.65, 2.35 and 2.5 Å, and to H within 2.45, 2.2 and 2.25, and H to O within 1.3.", "film's_making": "The film is modelled by 7 cubic, periodic and stoichiometric cells of 156 atoms, with no surface and no hydrogen of their own. A learned potential cooled each from a melt, at 30 K/ps from 1,900 to 700 K, at no pressure. Most compositions were cooled more slowly, but those like this one then tend to crystallise. 1 more of this film's cells was dropped for beginning to crystallise. r²SCAN relaxed the cells to zero pressure, though a cube keeps a shear stress of about 1 GPa, and aged them: it put a vacancy (neutral, and +2) or a proton at each O, or a hydride beside each metal atom, relaxed, undid that and relaxed again, and kept any form that was over 0.04 eV lower with no O–O or metal–metal bond. A wider search can still find lower ones. A sputtered or ALD film isn't made so, and its structure may differ.", "known_errors": "An initial-state shift can have the wrong sign beside a defect: in our first 450 or so defects, r²SCAN's hole added 0.4 to 1.0 eV at a hydroxyl, and took 0.3 to 1.0 eV from a metal with trapped electrons, 0.2 ± 0.1 from a hydride's metal and 0.1 ± 0.2 from an O beside a vacancy. Beside a charged defect that was alone, with no free carriers, the shifts would be roughly 0.2 eV higher for each positive charge and lower for each negative one, which can be 100% of them, and that isn't added. The few drawn atoms leave the zero of the shifts with a hole unsure by about 0.04 eV, or 8% of a shift of 0.5 eV. In five defects' cells, a cutoff of 600 eV or four k-points moved r²SCAN's shifts by at most 0.01 eV, or 2% of their mean size. Between gases, such shifts were within about 5% of those of PySCF with all electrons, though each metal had only two or three gases. No larger cell was tried, and no second code has repeated a film.", "lab_check": "Against hydroxyls' measured O 1s shifts in eight crystalline hydroxides and oxyhydroxides, r²SCAN's were 14% (0.16 eV) off on average, mostly too small, which passes our bar of 25%. LAK's and HSE06's were 12% off. In amorphous InGaZnO₄, ZnGa₂O₄ and ZnAl₂O₄, seven separations of O 1s from a metal's line, less the same in that metal's own oxide, were 92% (0.23 eV) off in r²SCAN, which misses that bar, though the sources themselves scatter by 0.1 to 0.3 eV. The shifts of metal–metal bonds in GaSe and InSe had the right sign and were 33% too small, but are too few for a test. No shift at a vacancy or a hydride was checked.", "series": "XPS shifts: added H atoms in amorphous Ga–Zn oxide (Ga:Zn = 1:2)", "cell": {"name": "cell 4, site 104", "atoms_with_no_defect": "Ga24 Zn48 O84", "side_Å": 12.56, "film's_density_g/cm³": 5.14}, "charge": "−1", "hydrogen_is": "a hydroxyl", "atoms_within_4_Å_of_the_defect_or_described_below,_by_their_numbers_in_this_cell,_xyz_in_Å": "H 156: 0.00 0.00 0.00; O 93: 0.76 0.49 -0.34; Zn 56: -1.26 0.70 1.98; Zn 49: 2.45 -0.09 0.74; Zn 48: 0.99 2.28 0.66; Zn 40: 0.07 -1.57 2.11; Zn 71: 1.65 -0.27 -2.06; O 115: -2.29 1.41 0.30; O 104: 2.00 -1.85 1.55; Zn 32: -1.36 2.59 -1.12; O 133: -0.71 1.63 -2.64; O 89: 3.02 -0.97 -0.92; Ga 3: -3.26 0.13 -0.64; O 102: -0.29 2.47 2.22; O 99: 2.45 1.56 1.74; O 80: -2.59 -0.55 -2.18; O 113: 0.45 -0.92 -3.38; Ga 8: -1.23 -0.10 -3.39; O 117: 0.14 3.61 -0.38; Zn 37: 1.11 1.20 3.25; O 94: 2.24 1.48 -2.68", "about_this_form": ["Its H is bonded as at charge +1, and metals nearby trap the two further electrons. Except in Ga-rich films with no In, such forms nearly always lie over their site's form at +1 in HSE06, even with the Fermi level at the conduction edge.", "The film doesn't go back once this defect is undone, so its changes include a lasting rearrangement."], "atoms": [{"line": "O 1s of atom 93", "is": "a hydroxyl's O", "neighbours_(and_how_many_O_each_metal_has)": "Zn at 2.06 Å (4 O), Zn at 2.08 Å (4 O), Zn at 2.08 Å (4 O); H at 0.968 Å", "from_the_defect_Å": 0.97, "in_the_perfect_film": "Zn at 1.89 Å (3 O), Zn at 1.98 Å (4 O), Zn at 2.08 Å (4 O), Zn at 2.12 Å (4 O)", "moved_from_there_Å": 2.29, "initial-state_shift_in_r²SCAN_eV": 0.52, "of_which_the_change_from_the_perfect_film_eV": 0.26, "shift_with_the_hole_eV": {"r²SCAN": 0.98, "LAK": 1.08, "HSE06": 1.0}}, {"line": "Zn 2p of atom 40", "is": "a metal with a share of the trapped electrons", "neighbours": "O at 2.03 and 2.05 Å; nearest metal Zn at 2.64 Å", "from_the_defect_Å": 2.63, "in_the_perfect_film": "O at 1.87, 1.89 and 1.95 Å; nearest metal Zn at 2.85 Å", "moved_from_there_Å": 0.38, "s_electrons_gained_in_r²SCAN": 0.07, "initial-state_shift_in_r²SCAN_eV": 0.94, "of_which_the_change_from_the_perfect_film_eV": 0.01, "shift_with_the_hole_eV": {"r²SCAN": 0.33, "LAK": 0.33, "HSE06": 0.3}}, {"line": "Zn 2p of atom 56", "is": "a metal with a share of the trapped electrons", "neighbours": "O at 1.99, 2.03 and 2.10 Å; nearest metal Zn at 2.64 Å", "from_the_defect_Å": 2.45, "in_the_perfect_film": "O at 1.95, 1.96, 1.98 and 1.98 Å; nearest metal Zn at 2.84 Å", "moved_from_there_Å": 0.53, "s_electrons_gained_in_r²SCAN": 0.07, "initial-state_shift_in_r²SCAN_eV": 0.67, "of_which_the_change_from_the_perfect_film_eV": 0.66, "shift_with_the_hole_eV": {"r²SCAN": 0.04, "LAK": 0.02, "HSE06": -0.02}}], "other_atoms_within_4_Å": {"columns": "the atom (and its neighbours), its distance from the defect in Å, its initial-state shift in r²SCAN, and the change in that from the perfect film, in eV", "rows": ["Zn 49 (4 O) 2.56 0.32 -0.23", "Zn 48 (4 O, was 3 O) 2.57 0.29 -0.79", "Zn 71 (4 O, was 5 O) 2.65 -0.30 0.28", "O 115 (GaZn3) 2.70 0.56 -0.08", "O 104 (Zn4) 3.13 0.10 0.05", "Zn 32 (4 O) 3.14 0.02 -0.02", "O 133 (Ga2Zn) 3.18 -0.20 0.06", "O 89 (Zn4) 3.31 -0.06 -0.17", "Ga 3 (4 O) 3.33 0.17 -0.06", "O 102 (Zn5, was Zn4) 3.34 -0.16 -0.16", "O 99 (Zn4) 3.38 0.33 -0.18", "O 80 (Ga2Zn) 3.43 0.04 0.06", "O 113 (Ga2Zn) 3.54 0.10 0.25", "Ga 8 (5 O) 3.61 -0.11 0.07", "O 117 (Zn4) 3.64 0.00 0.00", "Zn 37 (4 O) 3.64 0.14 0.24", "O 94 (Ga2Zn) 3.80 -0.20 0.12"]}, "initial-state_shifts_in_r²SCAN_of_the_cell's_83_O_other_than_a_hydroxyl's": {"mean_change_from_the_perfect_film_of_the_10_within_4_Å_eV": -0.01, "greatest_eV": {"here": 0.56, "at_the_same_sites_in_the_perfect_film": 0.81}, "number_over_+0.8_eV": {"here": 0, "at_the_same_sites_in_the_perfect_film": 1}}, "rough_addition_to_the_shifts_beside_the_defect_if_it_were_alone,_with_no_background_or_free_carriers,_as_a_point_charge_in_the_film's_calculated_static_permittivity_eV": -0.26, "mean_seconds_for_one_hole_on_16_vCPUs,_with_the_last_two_starting_from_r²SCAN's_orbitals": {"the start in PBEsol": 209, "r²SCAN": 277, "LAK": 298, "HSE06": 2308}, "run_times": ["r²SCAN ground state, with core levels and field gradients, in VASP, 2 runs (156 to 157 atoms): 521 to 562 s each on 16 vCPUs (AMD EPYC, Intel Xeon).", "single points with a core hole in r²SCAN, then LAK, then HSE06, in VASP, 3 runs (157 atoms): 2,747 to 3,375 s each on 16 vCPUs (AMD EPYC).", "LAK ground state, with core levels and field gradients, in VASP (157 atoms): 443 s on 16 vCPUs (AMD EPYC).", "HSE06 ground state, with core levels and field gradients, in VASP (157 atoms): 3,048 s on 16 vCPUs (AMD EPYC)."]}